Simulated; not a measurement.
{"formula": "CaPtSn", "space_group": "Pnma", "property": "shifts of the vibrations at Γ with pressure", "method": {"name": "harmonic modes at Γ, from force constants by perturbation theory in r²SCAN, in cells with 2% less and more volume, with the shape and atoms relaxed", "program": "The DFT code, with our own scripts for the modes and their slopes", "known_error": "In our only test on a metal, Sb, the slope was nearly twice the measured one, while in 14 insulators without moments, half of 62 measured slopes, all under 10 cm⁻¹ per GPa, were met within 0.4."}, "notes": ["A Grüneisen parameter is −d ln ν/d ln V, and a slope is that times the frequency over the bulk modulus, both at zero pressure and 0 K.", "Under 50 cm⁻¹ neither a Grüneisen parameter nor a slope counts as a value, since a small error in the forces can change them much.", "In our tests, two codes' Grüneisen parameters differed by up to 0.15 for lines above 170 cm⁻¹, and mostly by up to 0.4 for those from 90 to 150, and none under 90 was compared. For a line near 90 cm⁻¹ that pressure softens fast, they were −5.9 and −4.4.", "In our tests on 20 non-magnetic metals in r²SCAN, 1.5 times the k-points along each axis changed the highest line's Grüneisen parameter by 3% or less in 18, and by 10 and 14% in the other two.", "The k-points can move a metal's low modes far: in our tests a denser mesh raised one by half in one metal, and made a large imaginary one real in another.", "The values leave out spin–orbit coupling."], "caution": "Some of these results are doubtful; see the notes after them.", "structure": {"cell": {"a": 7.352, "b": 4.607, "c": 7.93}, "sites": [["Ca", "4c", 0.0186, 0.25, 0.187], ["Pt", "4c", 0.2909, 0.25, 0.8961], ["Sn", "4c", 0.1681, 0.25, 0.5755]], "relaxed_in": "r²SCAN", "starting_structure": "a calculated one from the Materials Project"}, "values": {"highest_mode_slope_cm-1_per_GPa": 4.2, "highest_mode_gruneisen_parameter": 1.74, "least_gruneisen_parameter_of_modes_from_50_cm-1": 0.8, "modes": [{"frequency_cm-1": 46, "symmetry": "Ag", "allowed_in": "Raman", "gruneisen_parameter": null, "slope_cm-1_per_GPa": null, "kinetic_energy_and_motion": "Pt 66%, Sn 30%"}, {"frequency_cm-1": 60, "symmetry": "B3g", "allowed_in": "Raman", "gruneisen_parameter": 1.8, "slope_cm-1_per_GPa": 1.2, "kinetic_energy_and_motion": "Pt 74%, Sn 26%"}, {"frequency_cm-1": 61, "symmetry": "Au", "allowed_in": "neither Raman nor infrared", "gruneisen_parameter": 1.7, "slope_cm-1_per_GPa": 1.2, "kinetic_energy_and_motion": "Pt 77%, Sn 23%"}, {"frequency_cm-1": 65, "symmetry": "B1u", "allowed_in": "infrared", "gruneisen_parameter": 0.8, "slope_cm-1_per_GPa": 0.6, "kinetic_energy_and_motion": "Pt 80%, Sn 18%"}, {"frequency_cm-1": 68, "symmetry": "B1g", "allowed_in": "Raman", "gruneisen_parameter": 1.6, "slope_cm-1_per_GPa": 1.3, "kinetic_energy_and_motion": "Pt 76%, Sn 23%"}, {"frequency_cm-1": 71, "symmetry": "Ag", "allowed_in": "Raman", "gruneisen_parameter": 1.4, "slope_cm-1_per_GPa": 1.1, "kinetic_energy_and_motion": "Pt 83%, Sn 16%"}, {"frequency_cm-1": 89, "symmetry": "B2g", "allowed_in": "Raman", "gruneisen_parameter": 1.2, "slope_cm-1_per_GPa": 1.2, "kinetic_energy_and_motion": "Pt 88%"}, {"frequency_cm-1": 95, "symmetry": "B3u", "allowed_in": "infrared", "gruneisen_parameter": 1.6, "slope_cm-1_per_GPa": 1.7, "kinetic_energy_and_motion": "Pt 78%"}, {"frequency_cm-1": 102, "symmetry": "B2g", "allowed_in": "Raman", "gruneisen_parameter": 2.1, "slope_cm-1_per_GPa": 2.4, "kinetic_energy_and_motion": "Pt 85%"}, {"frequency_cm-1": 108, "symmetry": "B3u", "allowed_in": "infrared", "gruneisen_parameter": 2.7, "slope_cm-1_per_GPa": 3.3, "kinetic_energy_and_motion": "Pt 43%, Sn 39%, Ca 18%"}, {"frequency_cm-1": 110, "symmetry": "Ag", "allowed_in": "Raman", "gruneisen_parameter": 2.0, "slope_cm-1_per_GPa": 2.6, "kinetic_energy_and_motion": "Sn 63%, Pt 21%, Ca 16%"}, {"frequency_cm-1": 114, "symmetry": "B1u", "allowed_in": "infrared", "gruneisen_parameter": 2.1, "slope_cm-1_per_GPa": 2.7, "kinetic_energy_and_motion": "Sn 71%, Pt 19%"}, {"frequency_cm-1": 129, "symmetry": "B2g", "allowed_in": "Raman", "gruneisen_parameter": 2.1, "slope_cm-1_per_GPa": 3.1, "kinetic_energy_and_motion": "Sn 66%, Pt 21%"}, {"frequency_cm-1": 130, "symmetry": "B1g", "allowed_in": "Raman", "gruneisen_parameter": 1.8, "slope_cm-1_per_GPa": 2.7, "kinetic_energy_and_motion": "Sn 43%, Ca 38%, Pt 19%"}, {"frequency_cm-1": 130, "symmetry": "B3u", "allowed_in": "infrared", "gruneisen_parameter": 2.4, "slope_cm-1_per_GPa": 3.6, "kinetic_energy_and_motion": "Sn 46%, Ca 33%, Pt 20%"}, {"frequency_cm-1": 134, "symmetry": "B2g", "allowed_in": "Raman", "gruneisen_parameter": 2.1, "slope_cm-1_per_GPa": 3.2, "kinetic_energy_and_motion": "Sn 84%"}, {"frequency_cm-1": 136, "symmetry": "B2u", "allowed_in": "infrared", "gruneisen_parameter": 2.4, "slope_cm-1_per_GPa": 3.7, "kinetic_energy_and_motion": "Pt 42%, Ca 35%, Sn 24%"}, {"frequency_cm-1": 136, "symmetry": "B1u", "allowed_in": "infrared", "gruneisen_parameter": 2.5, "slope_cm-1_per_GPa": 3.9, "kinetic_energy_and_motion": "Pt 40%, Ca 34%, Sn 26%"}, {"frequency_cm-1": 147, "symmetry": "Ag", "allowed_in": "Raman", "gruneisen_parameter": 2.3, "slope_cm-1_per_GPa": 3.8, "kinetic_energy_and_motion": "Ca 93%"}, {"frequency_cm-1": 147, "symmetry": "Au", "allowed_in": "neither Raman nor infrared", "gruneisen_parameter": 2.0, "slope_cm-1_per_GPa": 3.3, "kinetic_energy_and_motion": "Ca 49%, Sn 36%"}, {"frequency_cm-1": 156, "symmetry": "B3g", "allowed_in": "Raman", "gruneisen_parameter": 1.9, "slope_cm-1_per_GPa": 3.4, "kinetic_energy_and_motion": "Sn 61%, Pt 21%, Ca 17%"}, {"frequency_cm-1": 161, "symmetry": "Au", "allowed_in": "neither Raman nor infrared", "gruneisen_parameter": 1.8, "slope_cm-1_per_GPa": 3.2, "kinetic_energy_and_motion": "Ca 50%, Sn 41%"}, {"frequency_cm-1": 163, "symmetry": "Ag", "allowed_in": "Raman", "gruneisen_parameter": 2.2, "slope_cm-1_per_GPa": 4.0, "kinetic_energy_and_motion": "Sn 67%, Pt 28%"}, {"frequency_cm-1": 168, "symmetry": "B3u", "allowed_in": "infrared", "gruneisen_parameter": 2.1, "slope_cm-1_per_GPa": 4.0, "kinetic_energy_and_motion": "Ca 68%, Sn 29%"}, {"frequency_cm-1": 178, "symmetry": "B2u", "allowed_in": "infrared", "gruneisen_parameter": 1.53, "slope_cm-1_per_GPa": 3.1, "kinetic_energy_and_motion": "Ca 54%, Sn 43%"}, {"frequency_cm-1": 178, "symmetry": "B3g", "allowed_in": "Raman", "gruneisen_parameter": 1.57, "slope_cm-1_per_GPa": 3.2, "kinetic_energy_and_motion": "Ca 83%"}, {"frequency_cm-1": 179, "symmetry": "B3u", "allowed_in": "infrared", "gruneisen_parameter": 1.59, "slope_cm-1_per_GPa": 3.3, "kinetic_energy_and_motion": "Ca 60%, Sn 39%"}, {"frequency_cm-1": 186, "symmetry": "B1u", "allowed_in": "infrared", "gruneisen_parameter": 1.75, "slope_cm-1_per_GPa": 3.7, "kinetic_energy_and_motion": "Ca 56%, Sn 39%"}, {"frequency_cm-1": 191, "symmetry": "B2g", "allowed_in": "Raman", "gruneisen_parameter": 1.67, "slope_cm-1_per_GPa": 3.7, "kinetic_energy_and_motion": "Ca 97%"}, {"frequency_cm-1": 193, "symmetry": "B1u", "allowed_in": "infrared", "gruneisen_parameter": 2.07, "slope_cm-1_per_GPa": 4.6, "kinetic_energy_and_motion": "Ca 87%"}, {"frequency_cm-1": 197, "symmetry": "B1g", "allowed_in": "Raman", "gruneisen_parameter": 1.7, "slope_cm-1_per_GPa": 3.8, "kinetic_energy_and_motion": "Ca 61%, Sn 35%"}, {"frequency_cm-1": 200, "symmetry": "Ag", "allowed_in": "Raman", "gruneisen_parameter": 1.63, "slope_cm-1_per_GPa": 3.7, "kinetic_energy_and_motion": "Ca 81%, Sn 17%"}, {"frequency_cm-1": 211, "symmetry": "B2g", "allowed_in": "Raman", "gruneisen_parameter": 1.74, "slope_cm-1_per_GPa": 4.2, "kinetic_energy_and_motion": "Ca 75%, Sn 25%"}], "bulk_modulus_GPa": 87, "percent_change_of_axes_for_1_percent_of_volume": {"a": 0.49, "b": 0.31, "c": 0.2}}, "ground_state": {"method": "r²SCAN", "program": "dft", "energy_above_hull_meV_per_atom": 0, "magnetic_order": "none"}, "notes_on_the_results": {"notes": ["If it's really a metal, free electrons largely hide the infrared lines.", "A separate calculation of its harmonic spectrum, by frozen waves, found no imaginary mode at its own wavevectors."]}, "run_times": {"this_property": ["r²SCAN relaxation in a fixed cell, 8 runs (12 atoms, 320 k-points): from 17 s (2 steps) to 27 s (3 steps) on 16 vCPUs (AMD EPYC), summing to 2.9 min.", "r²SCAN DFPT Γ-point phonons with their ground state, 3 runs (12 atoms, 320 k-points): 16 to 23 min each on 16 vCPUs (AMD EPYC), summing to 61 min.", "Together these used 17 vCPU-hours."]}}